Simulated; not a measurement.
{"reaction": "[MoOF(OH)₂(H₂O)₂] + H⁺ + e⁻ ⇌ [MoF(OH)₃(H₂O)₂]", "what": "Reduction of Mo(V) with 1 × fluoride, at a net charge of 0, to Mo(IV), with a proton for each electron", "ligand": {"name": "fluoride", "as_a_neutral_molecule": "HF", "SMILES_without_its_movable_protons,_and_with_its_donors_numbered": "[F-:1]"}, "about": "An equilibrium in water at 25 °C and infinite dilution, of the sort that decides what wet etches, cleans and polishes dissolve and keep in solution. A complex here has one central atom, and is given in its lowest form found, with whatever number of bound waters that has. Ions and ligands are crossed to fill series, so many of these species would really precipitate, polymerise or react further, or form too slowly to be seen, and none of that is considered.", "series": ["Reduction of M(V) with 1 × fluoride, at a net charge of 0, to M(IV), with a proton for each electron", "Reduction of Mo(V) with 1 × L, at a net charge of 0, to Mo(IV), with a proton for each electron", "Reduction of Mo(V) with n × fluoride, at a net charge of 0, to Mo(IV), with a proton for each electron", "Reduction of Mo(V) with 1 × fluoride, at a net charge of q, to Mo(IV), with a proton for each electron"], "method": {"solvent": "There are two models of the water, both inside a continuum. The fuller one gives each solute 12 explicit outer waters, beyond any that are bound to its centre. The other has no outer waters. The continuum has no hydrogen bonds, and hydrates small or highly charged ions too weakly, so without outer waters a reaction that neutralises charge is often too favourable by many powers of ten.", "structures": "The learned potential OrbMol-v2, with a cheap continuum and corrections from DFT, searched the number of bound waters, the donors, the protons' places, the shape and the conformation. The lowest forms were then relaxed in B3LYP-D4 by PySCF, in C-PCM water with SMD's radii, with def2-SVP on H to F, def2-TZVP on heavier atoms (less the main groups' f functions), and diffuse functions on N, chalcogens and halogens. They were ranked by their free energy in ωB97M-V, the main method, less 8 kJ/mol for each bound water, which is our estimate of its gain from outer waters. The lowest was given outer waters, as were any close second and any likely form with one or two more bound waters, which may last only among outer ones. The lowest of those was then taken, by that method and the potential's vibrations, or by DFT's own where those were in doubt. It's used in every method. The model with no outer waters uses the form from which that cluster was begun, which needn't be its own lowest. Except under its clusters, a species is described below as it is with no outer waters.", "outer_waters": "The learned potential searched about 250 arrangements of the outer waters on that form, and B3LYP-D4 relaxed the whole of the likeliest cluster in which the solute keeps its protons and ligands. Its vibrations are from one-sided differences of DFT's forces, less the potential's estimate of their anharmonic error. A solute X has the chemical potential of X(H₂O)₁₂, less that of (H₂O)₁₂ at a twelfth of the liquid's concentration. One minimum so stands for the liquid's many arrangements. Bound waters may come off as it relaxes, which leaves more than 12 outer ones, and those further ones are subtracted at water's own chemical potential. The solute's conformation isn't searched again among the waters, so it may keep an inner hydrogen bond that they would really open. A free ligand, or an ion with only water's ligands, usually has the mean of two or three independent searches. Any CCSD(T) value with outer waters is ωB97M-V's, plus what CCSD(T) changes in the reaction without them, in which each proton is for this counted as H₃O⁺ less H₂O. There is none if a species has another form among the waters.", "free_energies": "All methods share the terms for nuclear motion: a rigid rotor with B3LYP-D4's unscaled harmonic vibrations, from differences of its forces, with Grimme's free-rotor entropy for modes under about 100 cm⁻¹. Small imaginary wavenumbers, which waters' nearly free turns often give, count as real. The terms include the spin's multiplicity and the symmetry number, which for a complex and its clusters is that of its donors on the nearest ideal polyhedron, halved if it's chiral and its ligand isn't. A linear complex has the whole molecule's, if that is larger. Other forms, conformers and orbital degeneracy aren't counted. Solutes are at 1 mol/L, and water is the pure liquid.", "stand_ins": "So it searched again, with a closed-shell element standing in for the centre, for the outer waters of [MoOF(OH)₂(H₂O)₂], and for the outer waters of [MoF(OH)₃(H₂O)₂]. DFT relaxed both results with the real element, and the second was taken if it was clearly lower or a new form.", "energies": "Final energies are single points by PySCF, in the def2-TZVPD basis with density fitting, in SMD's continuum of water at 25 °C, with SMD18's radii for Br and I and at least 2 Å for each metal. Elements past Kr have def2's scalar-relativistic core potentials, and there is no other relativity, no spin–orbit coupling and no counterpoise correction. The second continuum is C-PCM, with 1.2 times the van der Waals radii (1.32 Å for H, and at least 2.4 Å for metals) and no surface tensions. The values in a vacuum are on the same structures. There most ions with two or more negative charges don't bind their last electrons, which only the basis holds in. Open shells are unrestricted. Several fillings of the centre's open shell were tried where its levels lie close.", "water": "With outer waters, a water molecule's chemical potential is the step from (H₂O)₁₂ to (H₂O)₁₃, by the means of about 16 searches of each. Without them, it's that of one molecule in the continuum, at 55.34 mol/L.", "electrons": "The electron is at the standard hydrogen electrode, with H₂ gas at 1 bar calculated in the same method.", "properties": "Charges, spins and Wiberg's bond orders are of ωB97M-V's orbitals in SMD, in intrinsic atomic orbitals that are built on the free atoms' Hartree–Fock orbitals. The frontier levels are that calculation's too, where the lowest empty one is often a diffuse state, and the dipole is about the centre of mass.", "tests": "Of 464 species that were searched again with twice the starts, 13 came out over 14 kJ/mol lower with outer waters, which is 2.5 powers of ten in a constant, and 13 as much higher. The largest fall was 25 kJ/mol. Of 925 searches of outer waters on ions that had several, 1 ended over 25 kJ/mol above their middle one, or the lower of two. Such a stray is left out, but wouldn't be noticed in a complex with a ligand, which nearly always has only one. In 189 reactions with no outer waters, ωB97M-V/def2-QZVPPD was 2.9 kJ/mol from the main method on average (4.2% of their free energies' mean size). In 189 reactions with no outer waters, ωB97M-V by Psi4 was 0.9 kJ/mol from the main method on average (1.3% of their free energies' mean size).", "runs": "The runs below include those on rival forms, whose warnings needn't apply to the forms that are used."}, "results": [{"model": "with 12 outer waters", "equation": "[MoOF(OH)₂(H₂O)₂] + H⁺ + e⁻ ⇌ [MoF(OH)₃(H₂O)₂]", "known_error": "Against 76 potentials that were measured, or follow from measured constants, ωB97M-V's values with 12 outer waters were 0.20 V off on average (34% of their mean size), with a mean error of +0.12. The other methods' average misses were: PBE0-D3(BJ) 0.19, r²SCAN-D4 0.31, CCSD(T) 0.08 (on 12). Between like-charged cases that differ only in the ion or the ligand, the 104 changes were off by 35% of their measured mean size, and 96% of the 83 of 0.2 V or more had the right sign. Within one oxidation state, the 46 changes were off by 14% of their measured mean size, and 100% of the 35 of 0.2 V or more had the right sign. The check of ωB97M-V, whose marks were 0.3 V, 50% and 85%, was passed. For the 4 with this case's charges, the mean error was +0.08. Too few have this ion or this ligand to give an error for those.", "scatter": "Independent searches of one solute's outer waters scatter by about 6 kJ/mol, which here is a standard deviation of about 0.08 in the value.", "standard potential against the hydrogen electrode, in V": {"ωB97M-V": -0.28, "PBE0-D3(BJ)": -0.36, "r²SCAN-D4": -0.64}, "agreement": "The 3 methods agree in sign, and span 0.36, or 129% of ωB97M-V's value. They share the structures and the model of the water, whose errors aren't in that spread."}, {"model": "with no outer waters", "equation": "[MoOF(OH)₂(H₂O)₂] + H⁺ + e⁻ ⇌ [MoF(OH)₃(H₂O)₂]", "known_error": "Against 76 potentials that were measured, or follow from measured constants, ωB97M-V's values with no outer waters were 0.47 V off on average (83% of their mean size), with a mean error of +0.43. The other methods' average misses were: PBE0-D3(BJ) 0.36, r²SCAN-D4 0.27, LC-ωPBE-D3(BJ) 0.44, CCSD(T) 0.29 (on 12). Between like-charged cases that differ only in the ion or the ligand, the 104 changes were off by 29% of their measured mean size, and 99% of the 83 of 0.2 V or more had the right sign. Within one oxidation state, the 46 changes were off by 18% of their measured mean size, and 100% of the 35 of 0.2 V or more had the right sign. The check of ωB97M-V, whose marks were 0.3 V, 50% and 85%, was missed. For the 4 with this case's charges, the mean error was +0.25. Too few have this ion or this ligand to give an error for those.", "standard potential against the hydrogen electrode, in V": {"ωB97M-V": -0.25, "PBE0-D3(BJ)": -0.34, "r²SCAN-D4": -0.61, "LC-ωPBE-D3(BJ)": -0.2}, "agreement": "The 4 methods agree in sign, and span 0.41, or 164% of ωB97M-V's value. They share the structures and the model of the water, whose errors aren't in that spread.", "in_another_continuum": {"ωB97M-V in C-PCM": -0.28}}], "change_per_unit_of_pH_V": -0.059, "free_energy's_parts_kJ_per_mol, with H₂ as the reductant": {"ωB97M-V energy in a vacuum": 27.3, "ωB97M-V SMD solvation": -32.7, "B3LYP-D4 nuclear motion, with spin and symmetry": 30.0, "total with no outer waters": 24.6, "ωB97M-V change to the model with outer waters": 2.1, "total with 12 outer waters": 26.6}, "species": [{"species": "[MoOF(OH)₂(H₂O)₂]", "spin": "doublet", "spins_tried": ["doublet"], "ωB97M-V_⟨S²⟩": 0.756, "coordination_number": 6, "shape": "distorted octahedral", "opposite_each_other": ["F and OH", "H₂O and O", "H₂O and OH"], "bonds_to_the_centre": [{"donor": "F", "B3LYP-D4_lengths_Å": [1.97], "ωB97M-V_bond_orders": [0.52]}, {"donor": "O", "B3LYP-D4_lengths_Å": [1.686], "ωB97M-V_bond_orders": [1.86]}, {"donor": "OH", "B3LYP-D4_lengths_Å": [1.93, 1.943], "ωB97M-V_bond_orders": [0.77, 0.73]}, {"donor": "H₂O", "B3LYP-D4_lengths_Å": [2.208, 2.416], "ωB97M-V_bond_orders": [0.27, 0.16]}], "ωB97M-V_charges_e": {"Mo": 1.83, "F": -0.63, "OH, on average": -0.46, "H₂O, on average": 0.14, "O": -0.58}, "ωB97M-V_spin_on_the_centre": 0.97, "most_positive_proton": {"on": "O", "ωB97M-V_charge_e": 0.444, "B3LYP-D4_bond_length_Å": 0.973}, "ωB97M-V_levels_eV": {"highest filled": -8.904, "lowest empty": 0.16}, "ωB97M-V_dipole_D": 11.26, "ωB97M-V_SMD_solvation_energy_kJ_per_mol": -158.9, "B3LYP-D4_zero_point_energy_kJ_per_mol": 211.9, "symmetry_number": 0.5, "searched": {"relaxations by the learned potential": 132, "constitutions ranked by DFT": 8, "forms that DFT began to relax": 7}, "other_forms": [{"form": "[MoOF(OH)₂(H₂O)]", "spin": "doublet", "shape": "trigonal bipyramidal", "donors": {"F": 1, "O": 1, "OH": 2, "H₂O": 1}, "free_energy_above_it_with_no_outer_waters_kJ_per_mol": {"ωB97M-V": 7.3, "PBE0-D3(BJ)": 3.2, "r²SCAN-D4": 10.3, "LC-ωPBE-D3(BJ)": 4.4}}], "B3LYP-D4_harmonic_wavenumbers_cm⁻¹": "58 99 109 135 154 181 183 214 240 248 277 284 295 344 358 381 465 507 543 577 616 670 744 975 1002 1567 1580 3721 3754 3756 3762 3794 3834", "B3LYP-D4_atoms_Å": "Mo 0.000 0.000 0.000; F 1.905 -0.480 -0.152; O -1.443 1.198 0.507; O 0.145 0.773 -1.762; O 1.240 1.939 0.733; O 0.201 -0.356 2.170; O -0.748 -1.488 -0.265; H -1.771 1.841 -0.142; H -0.617 1.278 -2.090; H 0.815 2.478 1.419; H 2.135 1.753 1.062; H 1.101 -0.419 2.534; H -0.285 0.253 2.753", "its_clusters_with_outer_waters": [{"hydrogen_bonds_given_to_the_outer_waters": 6, "hydrogen_bonds_taken_from_them": 4, "ωB97M-V_charge_on_them_e": 0.17, "B3LYP-D4_bonds_to_the_centre_Å": {"F": [1.987], "O": [1.685], "OH": [1.934, 1.981], "H₂O": [2.127, 2.416]}, "ωB97M-V_chemical_potential_less_that_with_no_outer_waters_kJ_per_mol": -16.6}], "the_first_cluster's_B3LYP-D4_atoms_Å": "Mo 0.000 0.000 0.000; F 1.277 -1.214 -0.918; O -0.626 1.718 0.763; O -0.637 0.517 -1.751; O 1.792 1.497 -0.619; O 1.248 -0.278 1.699; O -1.177 -1.082 0.530; H -0.604 2.469 0.128; H -1.428 1.118 -1.805; H 1.347 2.336 -0.879; H 2.391 1.773 0.114; H 2.257 -0.287 1.666; H 0.961 0.011 2.611; O -4.170 3.023 0.026; H -3.743 2.664 0.840; H -4.155 3.985 0.142; O 3.974 -1.111 -0.975; H 2.993 -1.133 -1.039; H 4.249 -0.431 -1.610; O 0.664 1.448 -3.917; H 0.268 1.032 -3.105; H 1.585 1.632 -3.676; O 0.170 3.722 -0.996; H -0.196 3.855 -1.904; H 0.442 4.595 -0.679; O -2.217 -0.094 3.967; H -2.524 0.632 3.370; H -2.723 0.020 4.786; O -2.787 2.113 -2.192; H -2.298 2.833 -2.640; H -3.233 2.514 -1.409; O -2.813 1.969 2.229; H -2.661 2.749 2.785; H -1.974 1.871 1.693; O 0.894 2.859 2.760; H 0.345 2.490 2.024; H 0.822 2.159 3.441; O 3.866 -0.199 1.625; H 3.886 0.783 1.604; H 4.032 -0.483 0.693; O 3.270 2.483 1.520; H 3.739 3.320 1.388; H 2.451 2.695 2.046; O 0.425 0.454 4.124; H -0.544 0.231 4.159; H 0.842 -0.022 4.858; O -0.857 3.680 -3.519; H -0.782 4.376 -4.189; H -0.276 2.934 -3.818"}, {"species": "[MoF(OH)₃(H₂O)₂]", "spin": "triplet", "spins_tried": ["triplet", "singlet"], "ωB97M-V_⟨S²⟩": 2.008, "coordination_number": 6, "shape": "distorted octahedral", "opposite_each_other": ["F and H₂O", "H₂O and OH", "OH and OH"], "bonds_to_the_centre": [{"donor": "F", "B3LYP-D4_lengths_Å": [1.982], "ωB97M-V_bond_orders": [0.55]}, {"donor": "OH", "B3LYP-D4_lengths_Å": [1.92, 1.958, 1.959], "ωB97M-V_bond_orders": [0.84, 0.73, 0.74]}, {"donor": "H₂O", "B3LYP-D4_lengths_Å": [2.201, 2.319], "ωB97M-V_bond_orders": [0.29, 0.22]}], "ωB97M-V_charges_e": {"Mo": 1.74, "F": -0.65, "OH, on average": -0.47, "H₂O, on average": 0.16}, "ωB97M-V_spin_on_the_centre": 1.87, "most_positive_proton": {"on": "O", "ωB97M-V_charge_e": 0.442, "B3LYP-D4_bond_length_Å": 0.973}, "ωB97M-V_levels_eV": {"highest filled": -8.38, "lowest empty": 0.506}, "ωB97M-V_dipole_D": 14.96, "ωB97M-V_SMD_solvation_energy_kJ_per_mol": -191.6, "B3LYP-D4_zero_point_energy_kJ_per_mol": 239.3, "symmetry_number": 1, "searched": {"relaxations by the learned potential": 264, "constitutions ranked by DFT": 12, "forms that DFT began to relax": 14}, "other_forms": [{"form": "[MoF(OH)₃(H₂O)]", "spin": "triplet", "shape": "trigonal bipyramidal", "donors": {"F": 1, "OH": 3, "H₂O": 1}, "free_energy_above_it_with_no_outer_waters_kJ_per_mol": {"ωB97M-V": -5.3, "PBE0-D3(BJ)": -11.3, "r²SCAN-D4": -4.6, "LC-ωPBE-D3(BJ)": -8.7}}, {"form": "[MoOF(OH)(H₂O)₂]", "spin": "singlet", "shape": "square pyramidal", "donors": {"F": 1, "OH": 1, "O": 1, "H₂O": 2}, "free_energy_above_it_with_no_outer_waters_kJ_per_mol": {"ωB97M-V": 20.7, "PBE0-D3(BJ)": 35.1, "r²SCAN-D4": 53.4, "LC-ωPBE-D3(BJ)": 38.4}}], "B3LYP-D4_harmonic_wavenumbers_cm⁻¹": "90 112 144 155 165 178 193 207 209 232 236 272 313 360 362 408 417 468 504 542 574 599 633 672 754 787 903 1556 1600 3727 3740 3746 3756 3766 3800 3827", "B3LYP-D4_atoms_Å": "Mo 0.000 0.000 0.000; F -0.073 1.068 1.668; O -1.022 1.356 -0.978; O 1.653 1.456 -0.727; O 1.644 -0.951 0.473; O -1.368 -1.150 0.702; O 0.076 -1.229 -1.825; H -1.228 1.178 -1.910; H 2.484 1.042 -1.011; H 1.376 2.037 -1.455; H 2.189 -0.557 1.174; H -1.643 -1.878 0.119; H -0.262 -0.841 -2.650; H 0.945 -1.609 -2.042", "forms_compared_with_outer_waters": {"about": "Each is from its own search, and as DFT left it. Their free energies are by ωB97M-V and the learned potential's vibrations, and are unsure by about 10 kJ/mol. ", "forms": [{"form": "[MoF(OH)₃(H₂O)₂]", "spin": "triplet", "shape": "octahedral", "donors": {"F": 1, "OH": 3, "H₂O": 2}, "free_energy_kJ_per_mol": 0}, {"form": "[MoF(OH)₃(H₂O)]", "spin": "triplet", "shape": "trigonal bipyramidal", "donors": {"F": 1, "OH": 3, "H₂O": 1}, "free_energy_kJ_per_mol": 19}]}, "its_clusters_with_outer_waters": [{"hydrogen_bonds_given_to_the_outer_waters": 6, "hydrogen_bonds_taken_from_them": 6, "ωB97M-V_charge_on_them_e": 0.04, "B3LYP-D4_bonds_to_the_centre_Å": {"F": [2.023], "OH": [1.908, 1.968, 1.975], "H₂O": [2.151, 2.306]}, "ωB97M-V_chemical_potential_less_that_with_no_outer_waters_kJ_per_mol": -14.5}], "the_first_cluster's_B3LYP-D4_atoms_Å": "Mo 0.000 0.000 0.000; F -0.364 0.577 1.904; O -1.221 1.412 -0.623; O 1.470 1.749 -0.310; O 1.715 -0.823 0.530; O -1.186 -1.469 0.281; O 0.339 -0.582 -2.043; H -1.275 1.554 -1.585; H 2.390 1.453 -0.381; H 1.319 2.369 -1.079; H 1.956 -0.771 1.490; H -1.165 -2.209 -0.381; H 0.088 0.123 -2.701; H 1.222 -0.954 -2.324; O 2.477 -0.729 3.167; H 3.291 -1.240 3.290; H 2.712 0.197 3.426; O 2.952 1.894 3.846; H 2.267 2.336 3.285; H 3.801 2.224 3.514; O -0.491 1.495 -3.479; H 0.101 2.252 -3.250; H -0.636 1.530 -4.436; O -0.514 5.336 -1.350; H -0.043 6.106 -0.996; H -0.839 4.837 -0.552; O -1.378 3.778 0.688; H -1.367 2.906 0.212; H -0.650 3.688 1.333; O 4.107 -0.662 -0.709; H 3.245 -0.672 -0.211; H 4.406 0.260 -0.693; O 2.688 -1.628 -2.781; H 3.353 -1.208 -2.177; H 3.003 -1.491 -3.687; O -0.839 -3.663 -1.309; H -0.927 -3.489 -2.258; H 0.136 -3.612 -1.129; O 1.060 3.415 -2.365; H 1.860 3.787 -2.766; H 0.526 4.191 -2.032; O 0.936 2.871 2.243; H 1.331 2.750 1.356; H 0.390 2.052 2.309; O 1.805 -3.337 -0.670; H 1.768 -2.501 -0.145; H 2.184 -3.040 -1.519; O -2.246 -2.213 2.688; H -2.699 -3.053 2.524; H -1.871 -1.955 1.810"}], "run_times": ["a search by a learned potential (OrbMol-v2, with a cheap continuum), with single points and forces by B3LYP-D4 in C-PCM water in PySCF, 3 runs (13 to 14 atoms): 120 to 148 s each on 8 vCPUs (AMD EPYC).", "relaxation of the likeliest forms by B3LYP-D4 in C-PCM water, in PySCF, 3 runs (13 to 14 atoms): 226 to 376 s each on 8 vCPUs (AMD EPYC).", "a search by a learned potential (OrbMol-v2, with a cheap continuum), with single points by B3LYP-D4 in C-PCM water in PySCF (3 atoms): 18 s on 8 vCPUs (AMD EPYC).", "relaxation of the likeliest forms by B3LYP-D4 in C-PCM water, in PySCF (3 atoms): 17 s on 4 vCPUs (AMD EPYC).", "vibrations by B3LYP-D4 in C-PCM water, in PySCF, 5 runs (2 to 11 atoms): 5 to 298 s each on 4 vCPUs (AMD EPYC, Intel Xeon).", "def2-TZVPD single points in PySCF, in four functionals in SMD water, and in ωB97M-V also in C-PCM and a vacuum, 11 runs (2 to 14 atoms): 5 to 454 s each on 4 vCPUs (AMD EPYC, Intel Xeon).", "vibrations by B3LYP-D4 in C-PCM water, in PySCF, 2 runs (13 to 14 atoms): 182 to 197 s each on 16 vCPUs (AMD EPYC).", "a search of outer waters by a learned potential (OrbMol-v2, with a cheap continuum), 3 runs (47 to 50 atoms): 410 to 1,025 s each on 32 vCPUs (AMD EPYC, Intel Xeon).", "relaxation with outer waters by B3LYP-D4 in C-PCM water, in PySCF, 6 runs (47 to 50 atoms): 891 to 1,186 s each on 16 vCPUs (AMD EPYC, Intel Xeon).", "a search of outer waters by a learned potential (OrbMol-v2, with a cheap continuum), with a closed-shell stand-in for the centre, 3 runs (47 to 50 atoms): 957 to 1,231 s each on 32 vCPUs (AMD EPYC).", "vibrations with outer waters by B3LYP-D4 in C-PCM water, in PySCF, 6 runs (49 to 50 atoms): 1,050 to 1,801 s each on 32 vCPUs (AMD EPYC, Intel Xeon).", "def2-TZVPD single points in PySCF, in three functionals in SMD water, 3 runs (47 to 50 atoms): 1,266 to 1,677 s each on 16 vCPUs (AMD EPYC, Intel Xeon).", "relaxation by B3LYP-D4 in C-PCM water, in PySCF (2 atoms): 17 s on 4 vCPUs (AMD EPYC)."]}